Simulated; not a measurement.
{"formula": "KTaF6", "space_group": "P4_2/mcm", "property": "band gap", "method": {"name": "HSE06, without phonons or spin–orbit coupling, but for the values that name the coupling", "program": "dft", "known_error": "We have no test on such crystals, and in our tests on other compounds of early transition metals HSE06 was usually wider than the measured gap, mostly an edge of absorption, by 0.4 to 1.0 eV."}, "notes": ["The change that spin–orbit coupling makes to the gap is from HSE06 made self-consistent with it."], "values": {"band_gap_eV": 8.63, "gap_type": "indirect, but nearly direct", "valence_top_at": "Γ", "conduction_bottom_at": "M", "least_direct_gap_eV": 8.65, "least_direct_gap_at": "Γ", "band_gap_with_spin_orbit_eV": 8.51, "least_direct_gap_with_spin_orbit_eV": 8.53}, "structure": {"cell": {"a": 5.265, "c": 9.669}, "sites": [["K", "2b", 0, 0, 0.25], ["Ta", "2c", 0.5, 0.5, 0], ["F", "4i", 0.2428, 0.2428, 0], ["F", "8o", 0.3179, 0.3179, 0.3618]], "relaxed_in": "r²SCAN", "starting_structure": "a calculated one from the Materials Project"}, "ground_state": {"method": "r²SCAN", "program": "dft", "energy_above_hull_meV_per_atom": 0, "band_gap_eV": 7.1, "band_gap_with_spin_orbit_eV": 6.96, "magnetic_order": "none"}, "run_times": {"this_property": ["HSE06 single point with band energies, 2 runs (16 atoms, 18 k-points): 5 s (bands at 5 k-points) and 6 s (bands at 1 k-point) on 16 vCPUs (AMD EPYC).", "HSE06+SOC single point with band energies (16 atoms, 18 k-points, bands at 1 k-point): 78 s on 16 vCPUs (Intel Xeon).", "Together these used 24 vCPU-minutes."]}}